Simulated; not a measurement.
{"formula": "ReTeS", "space_group": "F-43m", "property": "Seebeck coefficient against doping and temperature", "of": {"carriers": "electrons"}, "method": {"name": "Boltzmann equation at a constant relaxation time, on r²SCAN's bands with spin–orbit coupling", "program": "The DFT code and BoltzTraP2 26.3.1", "known_error": "In our tests on six undoped semimetals at 300 K, it had the wrong sign in four, and missed the measured coefficients by 9 to 177 μV/K. In later tests with the DFT code on ScAs and WSi₂, whose bands overlap by over 1 eV, it had the right signs, and missed their small coefficients by up to 7 μV/K. In our tests on 18 doped crystals with gaps under 1 eV in r²SCAN, it missed 76 measured coefficients by 24 μV/K in the median, and nine in ten by under 100."}, "notes": ["BoltzTraP2 interpolated the bands from 55 k-points that symmetry leaves distinct, and misses further points near the edges by about 3 meV.", "The undoped values hang on the gap, and the coefficient above all on the assumption that electrons and holes have the same relaxation time.", "Each mass is that of one parabolic band with as many electrons and the same conductivity or Seebeck coefficient. Those are of the electrons alone, and count the undoped crystal's own among them.", "While one sign of carrier conducts, the coefficient depends on how the relaxation time changes with energy, and not on its length. The second set of values has scattering in proportion to the density of states, which in doped crystals missed measurements by more, nearly always falling short, and sometimes had the wrong sign.", "Doping only moves the Fermi level in the static crystal's bands, which is crude at 10²¹ per cm³. Phonon drag and polarons are left out, and whether the crystal can be so doped or so heated isn't calculated.", "The remaining notes are on the crystal's structure and ground state.", "With spin–orbit coupling a gap in r²SCAN is usually too narrow, so it needn't be nearer the real one than the gap without."], "caution": "Some of these results are doubtful; see the notes after them.", "values": {"net_doping_per_cm3": [1e+18, 1e+19, 1e+20, 1e+21], "seebeck_coefficient_microvolt_per_K": {"300 K": [-58, -262, -121, -55], "600 K": [90, 42, -179, -112], "900 K": [121, 115, 24, -148]}, "seebeck_coefficient_with_scattering_by_density_of_states_microvolt_per_K": {"300 K": [97, -175, -56, 65], "600 K": [154, 143, -21, 23], "900 K": [138, 140, 139, 31]}, "conductivity_over_relaxation_time_1e18_per_ohm_m_s": {"300 K": [0.2, 0.55, 4.3, 17], "600 K": [1.8, 1.6, 2.7, 13], "900 K": [5.1, 4.9, 4.0, 9.5]}, "undoped_seebeck_coefficient_microvolt_per_K": {"300 K": 42, "600 K": 95, "900 K": 122}, "undoped_seebeck_coefficient_with_scattering_by_density_of_states_microvolt_per_K": {"300 K": 164, "600 K": 155, "900 K": 138}, "undoped_conductivity_over_relaxation_time_1e18_per_ohm_m_s": {"300 K": 0.2, "600 K": 1.8, "900 K": 5.1}, "undoped_carriers_of_each_sign_per_cm3": {"300 K": 1.6e+18, "600 K": 1.8e+19, "900 K": 6.3e+19}, "fermi_level_above_the_conduction_band_bottom_eV": {"300 K": [-0.06, -0.02, 0.06, 0.19], "600 K": [-0.1, -0.09, -0.01, 0.14], "900 K": [-0.15, -0.14, -0.09, 0.08]}, "conductivity_mass_in_electron_masses": {"300 K": [0.54, 0.55, 0.65, 1.7], "600 K": [1.1, 1.1, 1.2, 2.2], "900 K": [2.1, 2.1, 2.2, 3.1]}, "seebeck_mass_in_electron_masses": {"300 K": [0.95, 0.95, 0.99, 1.9], "600 K": [1.4, 1.4, 1.4, 2.1], "900 K": [2.0, 2.0, 2.0, 2.4]}, "highest_power_factor_over_relaxation_time_1e10_W_per_m_K2_s": {"300 K": 6.6, "600 K": 16, "900 K": 21}, "doping_at_that_power_factor_per_cm3": {"300 K": 6e+19, "600 K": 7e+20, "900 K": 1e+21}, "seebeck_coefficient_at_that_power_factor_microvolt_per_K": {"300 K": -149, "600 K": -128, "900 K": -148}, "gap_of_these_bands_eV": 0.12}, "structure": {"cell": {"a": 10.136}, "sites": [["Re", "16e", 0.0973, 0.0973, 0.0973], ["Te", "16e", 0.3723, 0.3723, 0.3723], ["S", "16e", 0.8716, 0.8716, 0.8716]], "relaxed_in": "r²SCAN", "starting_structure": "a measured one from the Crystallography Open Database"}, "ground_state": {"method": "r²SCAN", "program": "dft", "energy_above_hull_meV_per_atom": 0, "magnetic_order": "none"}, "notes_on_the_results": {"notes": ["The undoped crystal's own electrons and holes change the coefficient by 10 μV/K or more up to 10¹⁹ per cm³ at 300 K, up to 10²⁰ at 600 K and up to 10²¹ at 900 K, and the second set's often at heavier doping and lower temperature too. Those values, of which some even have their sign reversed, hang on the gap, and on giving electrons and holes the same relaxation time. r²SCAN usually makes a gap too narrow. HSE06 gives these bands a gap of 0.43 eV.", "The bands have a gap of 0.12 eV, against a gap of 0.24 eV without spin–orbit coupling. A narrow gap or an overlap can change much with the method, and these results with it.", "Within 0.3 eV of their bottom, the conduction bands have minima at X (3 valleys), at a point near k = (1, 0.08, 0.08) (3 valleys, in one spin–orbit branch, 0.16 eV higher) and at X (3 valleys, 0.27 eV higher). Here k is in the reciprocal axes of the conventional cell. Valleys with a barrier of under 15 meV between them count as one. Where the coupling parts the spins, a valley that is named for a point may lie beside it.", "The highest power factor is sought among the dopings of 10¹⁷ to 10²¹ per cm³ that give the coefficient the carriers' own sign, and leave the Fermi level within 0.5 eV of the gap. At 900 K it is still rising at one of those limits.", "The remaining notes are on the crystal's structure and ground state.", "In r²SCAN, a gap as narrow as this crystal's is often half the real one, or less."]}, "run_times": {"this_property": ["r²SCAN+SOC single point with band energies, 3 runs (12 atoms, 4×4×4 k-mesh): from 14 s (bands at 16 k-points) to 36 s (bands at 62 k-points) on 16 vCPUs (AMD EPYC), summing to 66 s.", "BoltzTraP2, band interpolation and Boltzmann transport (12 atoms, 20 bands, 55 irreducible k-points): 8 s on 4 vCPUs (Intel Xeon).", "BoltzTraP2, band interpolation and search for valleys (12 atoms, 20 bands, 55 irreducible k-points): 2 s on 4 vCPUs (Intel Xeon).", "Together these used 18 vCPU-minutes."]}}